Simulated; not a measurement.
{"material": "amorphous Al₅₀La₃₀Y₁₃Ti₇ oxide", "nominal_atomic_percent": {"Al": 19.72, "La": 11.83, "O": 60.55, "Ti": 2.76, "Y": 5.13}, "how_its_cells_were_made": "The learned potential PET-MAD-S 1.6 cooled 6 melts of about 98 atoms (starting temperature 3400 to 3900 K) at 74 to 86 K/ps, with its pressure corrected to DFT's, to 45% of their starting temperature, and then to 300 K in a few ps. VASP, in r²SCAN+rVV10 without spin, then relaxed each glass's atoms and volume at 0 K. Springs kept the hot anions from pairing. So fast a quench leaves more disorder than a real glass has, and the composition may really crystallise or unmix.", "cell": "Number 1 of 6. One cell's values scatter about the glass's.", "atoms_in_the_cell": {"Al": 19, "La": 12, "O": 60, "Ti": 3, "Y": 5}, "structure": {"method": "A learned potential's quench, last relaxed in r²SCAN+rVV10 by our DFT code.", "cubic_cell_side_angstrom": 11.152, "positions_angstrom": {"Al": [[8.94, 8.29, 0.11], [4.73, 8.38, 9.53], [10.6, 2.87, 1.88], [6.51, 6.14, 7.87], [10.61, 0.11, 8.19], [7.45, 0.55, 1.72], [3.25, 11.05, 3.46], [1.06, 0.45, 1.48], [5.63, 1.9, 3.98], [9.92, 3.93, 4.46], [1.96, 7.9, 7.49], [9.9, 0.36, 0.13], [8.59, 3.84, 7.34], [6.14, 3.69, 9.57], [6.65, 1.81, 6.68], [9.7, 9.67, 2.63], [6.21, 6.31, 10.9], [4.85, 5.81, 2.41], [0.51, 6.98, 10.09]], "La": [[7.63, 3.85, 1.89], [3.01, 4.58, 0.06], [4.56, 7.9, 5.31], [10.83, 3.38, 9.9], [4.47, 0.56, 0.39], [2.71, 8.39, 1.69], [9.17, 0.36, 5.28], [6.28, 8.76, 2.11], [7.47, 0.08, 9.34], [2.36, 3.3, 3.8], [9.76, 8.0, 7.72], [8.05, 6.52, 4.78]], "O": [[2.16, 10.68, 0.51], [6.55, 10.69, 0.61], [3.71, 4.5, 2.34], [10.12, 4.38, 7.98], [0.79, 3.95, 2.23], [4.5, 4.28, 9.37], [10.23, 6.96, 5.72], [3.11, 2.38, 10.94], [8.19, 2.11, 7.44], [6.62, 8.32, 4.35], [10.02, 1.04, 9.58], [3.76, 9.66, 6.5], [7.76, 7.09, 7.16], [0.83, 6.83, 8.37], [0.1, 1.7, 0.71], [3.12, 8.43, 8.71], [11.11, 0.81, 6.64], [8.17, 10.57, 2.86], [9.08, 9.97, 10.74], [4.24, 7.28, 3.15], [1.61, 3.66, 8.71], [4.15, 9.01, 11.05], [6.02, 1.95, 9.83], [9.95, 7.31, 10.21], [7.21, 4.55, 8.32], [2.99, 4.06, 6.1], [0.87, 10.46, 8.98], [6.98, 1.48, 5.0], [5.67, 6.86, 9.27], [1.43, 8.28, 10.79], [6.28, 1.76, 2.34], [0.87, 9.07, 6.76], [1.03, 7.17, 2.75], [5.47, 5.89, 6.43], [9.39, 5.17, 3.29], [6.56, 5.72, 2.76], [4.74, 6.39, 0.71], [4.08, 1.17, 4.28], [0.8, 5.52, 10.97], [2.3, 9.74, 4.19], [9.22, 10.33, 7.6], [5.24, 3.6, 4.42], [1.94, 0.98, 2.86], [7.31, 7.6, 0.18], [8.62, 1.41, 0.79], [10.33, 9.7, 4.27], [0.38, 3.99, 5.11], [8.59, 4.19, 5.62], [6.74, 4.63, 10.98], [6.13, 0.29, 7.26], [3.31, 0.95, 7.11], [3.57, 11.13, 9.39], [2.32, 6.91, 6.08], [9.38, 8.11, 1.85], [10.75, 10.6, 1.56], [5.37, 2.92, 7.14], [9.69, 4.0, 0.83], [4.33, 10.22, 2.4], [5.7, 9.6, 8.79], [9.76, 2.46, 3.41]], "Ti": [[4.76, 4.19, 6.04], [2.23, 9.83, 9.97], [4.51, 10.74, 7.72]], "Y": [[1.83, 10.92, 6.12], [0.68, 8.03, 4.72], [10.78, 5.9, 1.76], [1.01, 4.92, 6.96], [3.43, 2.45, 8.71]]}}, "density": {"method": "The volume that VASP's r²SCAN+rVV10 gave after the learned potential's quench.", "known_error": "It was 4% from the measured density (root mean square) in 45 oxide glasses and dense films.", "g_per_cm3": 4.46}, "thermal_conductivity": {"method": "Calculated by the harmonic theory of Allen and Feldman, in r²SCAN+rVV10 without spin, by our plane-wave PAW DFT code. That relaxed the cell's atoms again at its volume, to 0.003 eV/Å, and found its force constants by perturbation theory, at 500 eV and Γ. They were interpolated to 4×4×4 wavevectors, with the long-ranged forces of the Born charges. A mode's diffusivity sums its couplings to the others by the heat flux, and we gave that sum's delta function a Gaussian's standard deviation of 1.2 meV, which is four spacings of the lower half of the modes. The modes have Bose–Einstein statistics, and the structure is frozen at every temperature. Anharmonicity, the long free paths of sound waves, any electrons' heat and a film's interfaces are left out.", "known_error": "It usually reads low, and it failed its check on films. For about 55 bulk oxide glasses at room temperature, it gave a median 0.8 of the measured value, and 0.65 to 1.1 for eight in ten. About a quarter of those were measured as diffusivities, which we multiplied by our own heat capacities. For 19 oxide and nitride films the median was 0.8 too, but that range was 0.5 to 1.6, and it predicted the changes between one laboratory's films no better than assuming none. In–Zn and In–Ga–Zn oxides read 0.45 to 0.75, and no oxide of Hf or Zr could be checked. Other temperatures are nearly unchecked, and the cold values can be much lower still, as Si₃N₄'s was at 100 K.", "at_300_k_w_per_m_k": 0.834, "along_x_y_and_z_at_300_k_w_per_m_k": [0.873, 0.746, 0.881], "by_temperature_w_per_m_k": {"100 K": 0.415, "150 K": 0.577, "200 K": 0.692, "250 K": 0.774, "300 K": 0.834, "400 K": 0.909, "500 K": 0.952, "600 K": 0.978}}, "dielectric_response": {"method": "Perturbation theory in r²SCAN+rVV10 by our DFT code, on a shifted 2×2×2 mesh, with the ions' part from the harmonic modes at Γ. One soft mode can dominate that part in a cell.", "known_error": "These weren't themselves checked against measurements. In 356 oxide cells both constants were a median 2% above those of a method in VASP, whose static constant erred by about 25% against measured oxides. That one was 1.6 to 1.8 times too high for five of nine films with much La or Zr, and only 0.4 to 0.6 of the four highest measured constants, those of Nb₂O₅, SrTa₂O₆, LaLuO₃ and a bismuth borate.", "electronic_dielectric_constant": 3.46, "static_dielectric_constant": 15.2, "mean_born_charges_e": {"Al": 2.68, "La": 4.01, "O": -2.16, "Ti": 4.01, "Y": 3.68}}, "run_times": ["r²SCAN+rVV10 relaxation, perturbation theory with a field and Allen–Feldman sums in our DFT code (99 atoms): 467 s on 16 vCPUs (AMD EPYC)."]}